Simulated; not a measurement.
{"formula": "Fe0.75Mn0.25Pd", "space_group": "P4/mmm", "property": "random alloy", "of": {"alloy": "Fe1-xMnxPd", "x": 0.25}, "method": {"name": "r²SCAN on a special quasirandom cell of 64 atoms, at 0 K and without the entropy of mixing", "program": "The DFT code, and icet 4.0 for the arrangement", "known_error": "We have no test on such alloys, and in our tests on eight alloys of two metals, the mixing energy missed the measured or fitted one by 17 meV per atom on average, and by 48 in Cu–Au."}, "notes": ["In our tests on metals, r²SCAN made strong magnets' moments 14% too large on average, and gave moments to many that have no magnetic order, which can also shift a mixing energy.", "The distances are means over each shared site's 12 nearest atoms.", "r²SCAN puts the magnetic metals Cr, Fe and Co too low in energy beside many of their compounds, so one that has been made can seem unstable, most of all where that element is among its competing phases. In our tests, the formation energies of CoSb, Co₂P, Zr₂Co, HfCo₂, FeGe, FeSi and Cr₃Si lay about 0.1 to 0.2 eV per atom above measured ones, but those of Pt's alloys with Cr or Fe (CrPt₃, FePt, FePt₃ and Fe₃Pt) lay about as far below."], "values": {"mixing_energy_meV_per_atom": 40.7, "interaction_parameter_eV_per_shared_site": 0.434, "formation_energy_eV_per_atom": -0.184, "net_spin_moment_μB_per_atom": 1.88, "mean_sizes_of_spin_moments_in_atomic_spheres_μB": {"Fe": 3.28, "Mn": 4.03, "Pd": 0.37}, "density_g_per_cm3": 9.58, "volume_Å3_per_atom": 14.05, "volume_above_vegards_law_percent": 0.7, "mean_nearest_neighbour_distances_Å": {"Fe–Fe": 2.71, "Fe–Mn": 2.85, "Fe–Pd": 2.69, "Mn–Mn": 2.89, "Mn–Pd": 2.68}}, "structure": {"cell": {"a": 2.771, "c": 3.66}, "sites": [[{"Fe": 0.75, "Mn": 0.25}, "1a", 0, 0, 0], ["Pd", "1d", 0.5, 0.5, 0.5]], "relaxed_in": "r²SCAN", "starting_structure": "one between the relaxed FePd and MnPd, both begun in the structure of FePd, which is a calculated one from the Materials Project"}, "ground_state": {"method": "r²SCAN", "program": "dft", "energy_above_hull_meV_per_atom": 51}, "notes_on_the_results": {"notes": ["Among measured and predicted phases the hull is of Fe3Pd (P4/nmm), MnPd2 (Pnma) and FePd2 (I4/mmm), and lies 10 meV per atom below the end members in this structure, from which the mixing energy is taken.", "The mixing energy takes the end members on the cell's own k-points, and would be 40.9 meV per atom with them on their usual meshes. In our tests on small cells of metals, the k-points left errors of up to 4 meV per atom in the mixing energy.", "The cell's spins were started in the ferromagnetic order that was found for FePd. Another cell, which was started in MnPd's order, gave a mixing energy of 116.1 meV per atom, at x = 0.25. No other start was tried, so a lower state may exist, and a real alloy's spins may be disordered. The mixing energy is taken from each end member's own lowest state, which for MnPd is antiferromagnetic.", "The structure is the supercell's average, in FePd's symmetry, and the atoms lie up to 0.23 Å from its sites. A learned potential took the relaxation's first steps, and DFT finished it.", "The formation energy is relative to ferromagnetic bcc Fe, antiferromagnetic δ-Mn (lower in r²SCAN than its usual form) and fcc Pd (ferromagnetic in r²SCAN, unlike the real metal; the moments lower that metal by about 10 meV per Pd atom)."]}, "run_times": {"this_property": ["r²SCAN single point, 12 runs: from 6 s (2 atoms, 288 k-points, spin-polarised) to 19 s (8 atoms, 648 k-points, spin-polarised, light settings) on 4 vCPUs (AMD EPYC), summing to 2.2 min.", "r²SCAN single point (8 atoms, 648 k-points, spin-polarised, light settings): 6 s on 16 vCPUs (AMD EPYC).", "r²SCAN relaxation, 2 runs (spin-polarised): 11 s (4 atoms, 726 k-points, 5 steps) and 16 s (2 atoms, 3,042 k-points, 6 steps) on 4 vCPUs (AMD EPYC).", "r²SCAN relaxation, 3 runs (spin-polarised): from 11 s (8 atoms, 392 k-points, 6 steps) to 17 s (4 atoms, 3,888 k-points, 5 steps) on 16 vCPUs, summing to 41 s.", "r²SCAN single point, 2 runs (spin-polarised, light settings): 12 s (2 atoms, 2,592 k-points) and 19 s (4 atoms, 1,296 k-points) on 4 vCPUs (AMD EPYC).", "r²SCAN relaxation, 2 runs (4 atoms, 686 k-points, spin-polarised): 13 s (2 steps) and 46 s (9 steps) on 4 vCPUs (AMD EPYC).", "r²SCAN single point with band energies (2 atoms, 7,514 k-points, bands at 603 k-points, spin-polarised): 16 s on 4 vCPUs (AMD EPYC).", "The learned potential PET-OMat, first guess at the structure, which DFT may not use (2 atoms): 13 s on 4 vCPUs (Intel Xeon).", "r²SCAN single point, 25 runs (spin-polarised): from 4 s (2 atoms, 288 k-points) to 73 s (4 atoms, 1,920 k-points) on 4 vCPUs, summing to 5.9 min.", "r²SCAN single point, 4 runs (spin-polarised): from 24 s (2 atoms, 3,840 k-points) to 24 min (64 atoms, 120 k-points) on 16 vCPUs (AMD EPYC), summing to 37 min.", "r²SCAN relaxation, 7 runs (spin-polarised): from 6 s (2 atoms, 1,134 k-points, 6 steps) to 24 s (4 atoms, 576 k-points, 7 steps) on 4 vCPUs, summing to 1.8 min.", "r²SCAN relaxation, 8 runs (spin-polarised): from 9 s (4 atoms, 640 k-points, 6 steps) to 16 min (64 atoms, 60 k-points, 4 steps) on 16 vCPUs (AMD EPYC), summing to 27 min.", "r²SCAN single point with band energies (4 atoms, 3,528 k-points, bands at 328 k-points, spin-polarised): 11 s on 16 vCPUs (AMD EPYC).", "The learned potential PET-OMat, relaxations of the shaken end members, with the choice of their supercell, 2 runs (64 atoms): 19 to 23 s each on 4 vCPUs (Intel Xeon).", "icet and the learned potential PET-OMat, search for a special quasirandom structure, and its relaxation to start DFT from, 2 runs (64 atoms): 18 to 20 s each on 4 vCPUs (Intel Xeon).", "r²SCAN relaxation, unconverged (64 atoms, 60 k-points, spin-polarised, 6 steps): 55 min on 16 vCPUs (AMD EPYC).", "Together these used 33 vCPU-hours.", "Its runs, timed or not, include those on its pure end members."]}}